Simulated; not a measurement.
{"property": "capture of carriers at a defect's level", "host": "rutile SnO₂", "formula": "SnO2", "space_group": "P4_2/mnm", "defect": "Ca on a site of Sn", "symbol": "Ca_Sn", "level": "(-1/-2)", "series": ["Capture at the levels of Ca_Sn in rutile SnO₂", "Capture at the (-1/-2) level of Ca_Sn in rutile SnO₂, alone and with a neighbouring defect", "Capture at the (-1/-2) level of defects on a site of Sn in rutile SnO₂", "Capture at the (-1/-2) level of Ca on a cation's site, in several hosts"], "method": "Every value is calculated by DFT, and not measured, in our plane-wave PAW DFT code. Each is under its method's name: the screened hybrid HSE06; DD-r²SCAN, which is r²SCAN with a share of 1/ε∞ = 0.243 of unscreened exact exchange; the middle-range hybrid HISS; or plain r²SCAN, whose gap is too narrow. The cell has 120 sites, on r²SCAN's lattice, with one mean-value k-point and smooth cutoffs centred on 510 eV (HSE06 and HISS) and 540 eV (DD-r²SCAN and r²SCAN). Each charge's start came from a search of many sites, shapes and spins in r²SCAN and HSE06, on an earlier build. HSE06 relaxed those starts. To find two states that a downhill path joins, one charge's structure is then given the other charge and relaxed. Each method relaxed both states at those spins, and followed each along the line through the minima, with closed shells kept unpolarised. Lower electronic states were searched for at both minima's structures, and not at the other points. The points take a looser SCF tolerance than the default, which moved a test's energy by under 0.2 meV. Where the carrier leaves its orbital on the defect, the difference of the two curves is extended as a straight line. Levels have Kumagai and Oba's correction (Phys. Rev. B 89, 195205), and count from that method's own band edges. The ions beyond the cell are added, as a second vibration that a point charge displaces, to the relaxation energies, Huang–Rhys factors, light, barriers and cross-sections. Cross-sections follow Alkauskas, Yan and Van de Walle (Phys. Rev. B 90, 075202), on each method's anharmonic curves. All take HSE06's electron–phonon coupling with the bands within 26 meV of the edge, uncorrected for the cell's charge, and a point charge's Sommerfeld factor at HSE06's harmonic mean mass. That analysis is by our own code. There is no spin–orbit coupling, dispersion term, vibrational entropy or narrowing of the gap by vibrations.", "lab_check": {"result": "This kind missed most of the marks that were set before it was compared with measurements. Only its levels passed. The figures are HSE06's, mostly for Si, Ge and GaN, and no gate oxide or silicon nitride was checked.", "levels": "Passed in HSE06 and DD-r²SCAN, and missed in the other two. 55 of 57 were found, and missed by 0.13 eV on average (10% of the gap), and by up to 0.67. DD-r²SCAN's missed by 0.13, HISS's by 0.18 and r²SCAN's by 0.28. Differences within a host missed by 0.14 eV, which is 90% of their mean size, though those over 0.2 eV had the right sign in 93% of pairs. The only three in oxides (Ga₂O₃ and ZnO) were all about 0.4 eV too shallow (34 to 71% of their depth). HSE06's gaps of GaN and AlN are 8% too narrow, and the other hybrids' 5 to 16% too wide. Oxides' gaps may be further off.", "relaxation_energies": "Missed. 20 were too large by 0.17 eV on average (53% of the measured mean), as an offset and not a factor, and the other hybrids' were larger still. In GaN about 0.07 eV of that comes from how the measured ones are defined. Changes within a host were good to 28%, and those over 0.1 eV had the right sign in 96% of pairs. Ten phonon energies were 37% too low, largely as they leave out the ions beyond the cell.", "light": "Missed. All 16 energies were too low, by 0.45 eV on average (17%; DD-r²SCAN's missed by 12% and HISS's by 11%) and by up to 1.3 in ZnO, though changes over 0.2 eV within a host all had the right sign. Ten widths in GaN were within 11% on average, but their order was unreliable.", "cross_sections": "Missed badly. 30 of 44 got a value. The 16 that release under three times their relaxation energy were off by a median factor of 10, and by up to 10⁵. The other 14 were off by a median factor of about 6,000, and by up to 10¹⁰ or more, nearly all too low, as were all 7 at attractive centres.", "barriers": "Missed. The cross-sections' own had a value for only 11, which missed by 0.02 eV on average, or as much as their size. Of the 16 classical barriers on the curves, 8 were under 0.1 eV, and the rest were 0.12 to 2.3 eV. So a high barrier or a small cross-section here doesn't show that the real capture is slow."}, "known_error": "A random sample, of 69 levels of 25 defects, was repeated in HSE06 in a cell about twice as large, at one k-point. In gaps over 2 eV the levels moved by 0.3% of the gap on average, the relaxation energies by 1.5% of their mean and the barriers by 5% of theirs. In narrower gaps those were 1.3%, 7% and 27%, the last mostly in a few cases. Cross-sections typically moved under twofold, but at worst by over 10⁵ (in Ge). By the later, fuller set of those repeats, about one in nine distances between the minima, and one in seven Huang–Rhys factors, moved by 10% or more. Searching 26 crossings in all coordinates changed their barriers by about 20% of their mean, and lowered 5 by over 0.1 eV. In a small cell, VASP's HSE06 repeated 172 sums of the two relaxation energies to 0.3% of their mean in the wider gaps, and to 0.5% in the narrower. In one more it ended in another electronic state, and was 55% higher. A barrier that rests on an extended curve is rough. Searching 61 defects again, with three times the random moves, found a lower state at 7 of their 183 stable charges (4%).", "definitions": "Q is the mass-weighted distance along the straight line from the higher charge's minimum (x = 0) to the lower's (x = 1). A charge's relaxation energy is its energy at the other's structure above its own minimum. Its phonon energy is from the cell's curvature along Q about that minimum, and its Huang–Rhys factor counts the phonons in its relaxation. A barrier on the curves is the least classical energy at which the two states meet, with the carrier at its band's edge. Tunnelling or a crossing off the line can make a real activation energy far lower, and a repulsive centre's field adds to it. Marcus's is (released − λ)²/4λ, for the mean relaxation energy λ, where the two are within twofold. A capture is inverted if it releases more than the final charge's relaxation energy. Light's energies are vertical ones, between the level and that band's edge. They're given where they lie in the gap and both charges keep the carrier on the defect, and don't show that it glows. A width is at half height, for a Gaussian. It takes one vibration along the line for all those in the cell, and so is narrower than they would give wherever soft and stiff ones both take part. A cross-section is for direct capture by many phonons alone, into one final structure, and is the coefficient over √(3kT/m), with the density-of-states mass. It leaves out capture through excited or hydrogen-like states, other vibrations, Auger capture and light, so a real one can be far larger. The carrier is taken to be in its band, though many oxides trap holes by themselves. A host's atom between the sites, with an empty site beside it, has sometimes just swung aside by about 1 Å, with its bonds whole. A small v is a vacancy.", "notes_with_values_in_HSE06_unless_they_name_another_method": ["Some of these results are doubtful; see the notes after them."], "band_gap_eV": {"HSE06": 2.86, "DD-r²SCAN": 3.99, "HISS": 4.05, "r²SCAN": 1.78}, "level_above_valence_band_eV": {"HSE06": 1.16, "DD-r²SCAN": 1.82, "HISS": 1.82, "r²SCAN": 0.5}, "distance_between_the_minima_u½Å": {"HSE06": 3.07, "DD-r²SCAN": 3.14, "HISS": 3.21, "r²SCAN": 0.71}, "longest_move_of_an_atom_Å": {"HSE06": 0.16, "DD-r²SCAN": 0.16, "HISS": 0.17, "r²SCAN": 0.02}, "part_of_each_relaxation_energy_from_ions_beyond_the_cell_eV": 0.28, "states": [{"charge": -1, "net_spin_μB": 1, "structure_in_HSE06": "One Ca lies on a 6-fold site of Sn, with 6 O at 2.19 to 2.37 Å.", "relaxation_energy_eV": {"HSE06": 0.8, "DD-r²SCAN": 1.13, "HISS": 1.34, "r²SCAN": 0.33}, "phonon_energy_meV": {"HSE06": 27, "DD-r²SCAN": 28, "HISS": 28, "r²SCAN": 29}, "Huang_Rhys_factor": {"HSE06": 23.0, "DD-r²SCAN": 34.0, "HISS": 41.0, "r²SCAN": 5.2}}, {"charge": -2, "net_spin_μB": 0, "structure_in_HSE06": "One Ca lies on a 6-fold site of Sn, with 6 O at 2.21 to 2.25 Å.", "relaxation_energy_eV": {"HSE06": 1.27, "DD-r²SCAN": 1.36, "HISS": 1.43, "r²SCAN": 0.35}, "phonon_energy_meV": {"HSE06": 32, "DD-r²SCAN": 32, "HISS": 32, "r²SCAN": 35}, "Huang_Rhys_factor": {"HSE06": 35.0, "DD-r²SCAN": 37.0, "HISS": 39.0, "r²SCAN": 5.6}}], "electron_capture": {"reaction": "Ca_Sn(-1) + e⁻ → Ca_Sn(-2)", "centre": "repulsive", "energy_released_eV": {"HSE06": 1.7, "DD-r²SCAN": 2.17, "HISS": 2.23, "r²SCAN": 1.27}, "barrier_on_the_curves_eV": {"HSE06": 0.03}, "Marcus's_barrier_eV": {"HSE06": 0.11, "DD-r²SCAN": 0.17, "HISS": 0.13, "r²SCAN": 0.64}, "emitted_light_eV": {"HSE06": 0.43, "DD-r²SCAN": 0.81, "HISS": 0.8, "r²SCAN": 0.92}, "its_width_at_0_K_eV": {"DD-r²SCAN": 0.54, "HISS": 0.55, "r²SCAN": 0.37}, "absorbed_light_that_frees_the_carrier_eV": {"HSE06": 2.51, "DD-r²SCAN": 3.3, "HISS": 3.57, "r²SCAN": 1.6}, "doubts_on_the_cross_section": "The coupling along the line is very weak, as it is where symmetry forbids it, so other vibrations, or a band just past the edge, may carry the capture. In HSE06 the curves cross close to the minimum at which the coupling was taken, where a coupling that is linear in the move vanishes, so the cross-section may be off tenfold or more, mostly by being too small.", "direct_multiphonon_cross_section_at_300_K_cm²": {"HSE06": 8.7e-22, "DD-r²SCAN": 1.8e-22, "HISS": 2.1e-22, "r²SCAN": "under 1e-24"}, "its_range_among_the_hybrids_in_decades": 0.7, "in_HSE06": {"coupling_eV_per_u½Å": 0.0005, "coupling_taken_at": "Ca_Sn(-1)", "Sommerfeld_factor_at_300_K": 0.04, "coefficient_at_300_K_cm³_per_s": 2.1e-14, "cross_section_cm²": {"150 K": 2.1e-22, "450 K": 1.6e-21}, "its_activation_energy_near_300_K_eV": 0.05}}, "hole_capture": {"reaction": "Ca_Sn(-2) + h⁺ → Ca_Sn(-1)", "centre": "attractive", "energy_released_eV": {"HSE06": 1.16, "DD-r²SCAN": 1.82, "HISS": 1.82, "r²SCAN": 0.5}, "barrier_rests_on_an_extended_curve_in": "HSE06, DD-r²SCAN, HISS and r²SCAN", "barrier_on_the_curves_eV": {"HSE06": 0.0, "DD-r²SCAN": 0.08, "HISS": 0.05, "r²SCAN": 0.02}, "Marcus's_barrier_eV": {"HSE06": 0.0, "DD-r²SCAN": 0.07, "HISS": 0.03, "r²SCAN": 0.02}, "emitted_light_eV": {"HSE06": 0.35, "DD-r²SCAN": 0.69, "HISS": 0.48, "r²SCAN": 0.17}, "absorbed_light_that_frees_the_carrier_eV": {"HSE06": 2.43, "DD-r²SCAN": 3.18, "HISS": 3.25, "r²SCAN": 0.86}, "doubts_on_the_cross_section": "A value over 3.1e-14 cm² passes what s-wave scattering allows at 300 K, so it only shows that the capture is very fast.", "direct_multiphonon_cross_section_at_300_K_cm²": {"HSE06": 2.3e-12, "DD-r²SCAN": 3.1e-13, "HISS": 6.5e-13, "r²SCAN": 1.4e-13}, "its_range_among_the_hybrids_in_decades": 0.9, "in_HSE06": {"coupling_eV_per_u½Å": 0.058, "coupling_taken_at": "Ca_Sn(-1)", "Sommerfeld_factor_at_300_K": 34.0, "coefficient_at_300_K_cm³_per_s": 2.3e-05, "cross_section_cm²": {"150 K": 5.3e-12, "450 K": 1.4e-12}, "its_activation_energy_near_300_K_eV": -0.03}}, "agreement_between_methods": {"the_level_lies": {"in the gap's lower half": "HSE06, DD-r²SCAN, HISS and r²SCAN"}, "the_lower_barrier_on_the_curves_is": {"neither, within 0.05 eV or both too high": "HSE06 and DD-r²SCAN", "the hole's": "HISS and r²SCAN"}, "the_electron's_capture_is": {"inverted": "HSE06, DD-r²SCAN, HISS and r²SCAN"}, "the_hole's_capture_is": {"inverted": "HSE06, DD-r²SCAN, HISS and r²SCAN"}, "range_of_λ_among_the_hybrids_as_percent_of_its_mean": 28}, "atoms_in_HSE06": {"orbital_that_takes_the_carrier": "By Löwdin's projections at x = 0.5 and one k-point, which can make like atoms differ, it has 74% on O6 (mostly p), and 2% on the half of the atoms that is furthest from the defect.", "bonds_and_near_distances_that_change_most_Å_from_-1_to_-2": ["Sn2–O6 2.119 → 1.968", "O6–Sn1 2.135 → 1.987", "O6–Ca1 2.367 → 2.250", "Sn2–O8 1.992 → 2.069", "O7–Sn1 2.015 → 2.084", "O1–Ca1 2.190 → 2.250"], "columns": "atom | place at x = 0, in Å from the defect's middle | move to x = 1, in Å | moments at x = 0 and 1, in μB | Bader charges likewise", "nearest_atoms": ["Ca1 | 0.00 0.00 0.00 | -0.07 0.07 -0.04 | 0.01 0.00 | 1.61 1.61", "O1 | 0.93 -0.92 1.76 | -0.02 0.01 -0.03 | 0.00 0.00 | -1.35 -1.35", "O2 | 1.46 1.65 -0.06 | 0.04 -0.02 0.02 | 0.01 0.00 | -1.32 -1.32", "O3 | -1.65 -1.46 -0.06 | 0.01 -0.02 0.02 | 0.01 0.00 | -1.32 -1.32", "O4 | 0.91 -0.91 -1.82 | -0.01 0.00 0.00 | 0.00 0.00 | -1.33 -1.35", "O5 | -1.04 1.04 1.71 | -0.01 0.01 0.02 | 0.00 0.00 | -1.34 -1.35", "O6 | -1.06 1.05 -1.84 | 0.01 -0.01 0.02 | 0.84 0.00 | -0.77 -1.35", "Sn1 | 0.02 -0.02 -3.33 | -0.09 0.09 0.09 | 0.01 0.00 | 2.62 2.63", "Sn2 | -2.55 2.55 -1.64 | 0.11 -0.11 -0.02 | 0.01 0.00 | 2.62 2.62", "O7 | 0.89 -0.89 -4.93 | -0.04 0.03 0.06 | 0.00 0.00 | -1.33 -1.32", "O8 | -3.93 3.98 -1.64 | 0.05 -0.07 0.00 | 0.00 0.00 | -1.32 -1.32"]}, "curves_in_HSE06": {"columns": "x | Q in u½Å | the cell's energy in eV above its own minimum, of Ca_Sn(-1) | of Ca_Sn(-2). Brackets mark a point that the curve leaves out, as one charge's electrons are changing their state there or before it, and a dash one that wasn't obtained.", "points": ["-1.84 | -5.65 | 2.593 | 6.409", "-1.34 | -4.10 | 1.392 | 4.648", "-0.86 | -2.65 | 0.594 | 3.130", "-0.42 | -1.28 | 0.141 | 1.903", "0.00 | 0.00 | 0.000 | 0.993", "0.25 | 0.77 | 0.050 | 0.575", "0.50 | 1.53 | 0.197 | 0.264", "0.75 | 2.30 | (0.400) | 0.068", "1.00 | 3.07 | (0.524) | 0.000", "1.36 | 4.18 | (0.714) | 0.154", "1.71 | 5.24 | (1.178) | 0.618", "2.05 | 6.29 | (1.971) | 1.420", "2.39 | 7.33 | (3.161) | 2.624"]}, "host_crystal": {"primitive_cell_Å": ["0.0000 0.0000 3.2007", "4.7596 0.0000 0.0000", "0.0000 4.7596 0.0000"], "supercell_matrix": [[-2, 2, -1], [2, -1, -2], [-2, -2, 1]], "nearest_image_Å": 12.4, "means_over_directions_in_r²SCAN": {"optical_permittivity": 4.12, "static_permittivity": 11.2, "mean_longitudinal_optical_phonon_meV": 79}, "masses_of_one_band_and_valley_in_HSE06": {"electron": {"density_of_states": 0.23, "harmonic_mean": 0.23}, "hole": {"density_of_states": 1.4, "harmonic_mean": 1.4}}}, "notes_on_the_results": {"notes_with_values_in_HSE06_unless_they_name_another_method": ["In HSE06 and DD-r²SCAN the carrier changes its orbital on the defect between the minima. The curves keep to one orbital, so barriers beyond that change are less sure."]}, "run_times": ["HSE06 relaxation and search for lower electronic states in our DFT code, 3 runs (120 atoms): 16 to 24 s each on one H100.", "HSE06 in our DFT code: both charges' relaxations, the points of both curves, and the searches for lower electronic states (120 atoms): 138 s on one H100.", "HSE06 relaxation of the perfect supercell, and band edges in the primitive cell, in our DFT code (120 atoms): 16 s on one H200.", "HSE06 electron–phonon couplings with the band edges in our DFT code (120 atoms): 103 s on one H100.", "DD-r²SCAN in our DFT code: both charges' relaxations, the points of both curves, and the searches for lower electronic states (120 atoms): 176 s on one H100.", "DD-r²SCAN relaxation of the perfect supercell, and band edges in the primitive cell, in our DFT code (120 atoms): 12 s on one H200.", "HISS in our DFT code: both charges' relaxations, the points of both curves, and the searches for lower electronic states (120 atoms): 196 s on one H100.", "HISS relaxation of the perfect supercell, and band edges in the primitive cell, in our DFT code (120 atoms): 22 s on one H200.", "r²SCAN in our DFT code: both charges' relaxations, the points of both curves, and the searches for lower electronic states (120 atoms): 528 s on 32 vCPUs (Intel Xeon 6975P-C).", "r²SCAN relaxation of the perfect supercell, and band edges in the primitive cell, in our DFT code (120 atoms): 14 s on 32 vCPUs (Intel Xeon)."]}